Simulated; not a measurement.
{"step": "MoO((CH3)3CN)* → MoO* + (CH3)3CN*", "face": "Mo(111)", "about": "Part of a network of reactions for the thermal atomic layer deposition of Mo on itself. The slab was cut from the crystal at rev-vdW-DF2's lattice (a = 3.149 Å), and is 9.7 Å thick, with its lowest 50% of atoms held. In rev-vdW-DF2 its surface energy is 8% above that of the lowest face that was tried, (110). In rev-vdW-DF2's tests of this slab with Cl, CO and an adatom, a finer k-mesh than the energies' moved an energy of adsorption by up to 0.03 eV (1.5%), a wider cell (where the site was the same) by 0.010 eV (0.6%), and more held layers by 0.06 eV (3.7%), where the percentages are of those energies' mean size.", "method": "Plane-wave PAW DFT in our DFT code. rev-vdW-DF2 made the structures and vibrations, from starts that learned potentials proposed, and r²SCAN+rVV10, optB88-vdW and RPBE are single points on those structures. optB88-vdW is close kin to rev-vdW-DF2, so their agreement shows little, and RPBE has no dispersion, so it binds large fragments too weakly. A star marks what is adsorbed. Each fragment is alone in its cell on a clean face, where a film that grows is crowded and rough. Energies are electronic, with no zero-point energy unless they say so. The slab is Mo84, with its lowest 42 atoms held, in a cell of 1.20 nm² by 27.5 Å, with a dipole correction. Its k-mesh is 2×2 shifted for structures and 3×3 shifted for energies, which are extrapolated from a Gaussian smearing of 0.2 eV. Each energy had a search for lower electronic states. rev-vdW-DF2's also tested for a magnet, and the other methods have spin only where it found one. Wavenumbers are with the slab held still, so by the reduced mass the stretch of a bond to one of its atoms is too low, by up to about half where that atom is much the lighter. Reactants and products are each at their lowest found, and apart, from runs that aren't among those timed here. Atoms count as bonded within 1.22 times the sum of their covalent radii plus 0.1 Å, and hollows of different stacking aren't told apart.", "search": "The learned potential PET-MAD began 18 scans and 40 guesses with the bonds half made, and refined the lowest, which it also tried at 24 other places. Another learned potential climbed from 32 copies of the lowest tops. DFT tried 2 of the lowest paths, and a lower one may exist. Moves between sites and conformers are taken to be faster than the step. One calculator jumped between all these structures, which is the likely cause of any warning on its trajectory's energy.", "known_errors": ["Against 15 barriers of small molecules on Ru, Rh, Ir and NiAl, derived from measurements (three are those of functionals that match molecular beams, one of them RPBE), the mean absolute error was 0.41 eV (46% of the mean size) in rev-vdW-DF2, 0.50 (55%) in r²SCAN+rVV10, 0.35 (39%) in optB88-vdW and 0.16 (18%) in RPBE. On average rev-vdW-DF2 put the 7 from the gas 0.56 eV (77%) too low, the 5 splittings on the surface 0.29 eV (31%) too low and the 3 recombinations 0.28 eV (22%) too high. In rev-vdW-DF2, 29 differences between them of over 0.2 eV (0.87 on average) were 58% off, and 86% had the right sign. So rev-vdW-DF2 missed our pass mark (0.2 eV and 25%, with differences under 50% off and 85% right in sign). RPBE met it. Trends between faces are barely tested. No measured case had a halogen, a precursor or a large ligand, or was on Mo or a silicide.", "In all 26 whole reactions that were checked against tabulated enthalpies (of metal halides, carbonyls and RuO₄), all four methods put the way from the gaseous precursor to the film too far uphill, by a mean 1.6 to 1.9 eV a molecule (47% to 57% of the mean size). Their spread doesn't show this error, and how it's shared among the steps is unknown.", "A random 162 steps were searched again on PET-MAD alone, about three times as hard and from another seed. In rev-vdW-DF2 its top was over 0.1 eV lower (about 14% of a typical barrier) in 24, and that much higher in 11. Only 10 of the lower ones were converged saddles that lead to the products, and those were at most 0.5 eV lower.", "As a test of the program alone, VASP made r²SCAN+rVV10 single points on the same structures for 1099 steps of smaller fragments without spin. Its barriers differed from our DFT code's by a mean 0.004 eV (0.6% of their mean size), and by at most 0.03."], "outcome": "The top is a saddle that was converged on DFT's forces, with a negative curvature along its mode. DFT relaxations from its two sides gave the structures before and after it. Those could stop at 0.05 eV/Å, so either may be a shelf and no true minimum.", "top_above_the_reactants_eV": {"rev-vdW-DF2": 1.2, "r²SCAN+rVV10": 1.31, "optB88-vdW": 1.18, "RPBE": 1.15, "range": "0.16 eV, 13% of their mean size (0.13 eV without RPBE)"}, "reaction_energy_eV": {"rev-vdW-DF2": 0.72, "r²SCAN+rVV10": 0.81, "optB88-vdW": 0.75, "RPBE": 0.73, "range": "0.09 eV, 12% of their mean size (0.09 eV without RPBE)", "signs": "agree"}, "rates": {"about": "By transition-state theory, at kT/h over the highest in free energy of the top and the two sides, with no tunnelling, diffusion or count of equivalent paths. Where two fragments meet, a constant is per site, and is to be multiplied by both coverages. The adsorbate's atoms vibrate harmonically on a rigid slab, with imaginary modes and those under 50 cm⁻¹ raised to that, which understates the entropy of what is loosely bound.", "°C": [200, 300, 400], "forward": {"rev-vdW-DF2_zero_point_change_to_the_top_eV": -0.03, "rev-vdW-DF2_prefactor_over_the_top_at_300_°C_per_s": "4.3e+12", "log10_rate_constant_per_s": {"rev-vdW-DF2": [0.1, 2.4, 3.9], "r²SCAN+rVV10": [-1.0, 1.4, 3.1], "optB88-vdW": [0.3, 2.5, 4.0], "RPBE": [0.6, 2.7, 4.2], "range": [1.6, 1.3, 1.1], "range_without_RPBE": [1.3, 1.1, 0.9]}}, "backward": {"rev-vdW-DF2_zero_point_change_to_the_top_eV": 0.0, "rev-vdW-DF2_prefactor_over_the_top_at_300_°C_per_s": "1.5e+12", "log10_rate_constant_per_s": {"rev-vdW-DF2": [7.1, 8.0, 8.6], "r²SCAN+rVV10": [6.9, 7.8, 8.5], "optB88-vdW": [7.5, 8.3, 8.9], "RPBE": [7.6, 8.4, 9.0], "range": [0.7, 0.6, 0.5], "range_without_RPBE": [0.6, 0.5, 0.4]}}}, "in_rev-vdW-DF2": {"apart": {"MoO((CH3)3CN)*": "Mo to 7 Mo; N to 2 Mo; O to 2 Mo", "MoO*": "Mo to 7 Mo; O to 1 Mo", "(CH3)3CN*": "N to 4 Mo"}, "along_the_path": {"before": {"eV_against_the_top_on_the_structures_mesh": -0.45, "parting_Mo1–N15_Å": 2.08, "bonded": "Mo to 7 Mo; N to 2 Mo; O to 1 Mo"}, "top": {"eV_against_the_top_on_the_structures_mesh": 0.0, "parting_Mo1–N15_Å": 3.19, "bonded": "Mo to 7 Mo; N to 2 Mo; O to 1 Mo"}, "after": {"eV_against_the_top_on_the_structures_mesh": -0.31, "parting_Mo1–N15_Å": 3.73, "bonded": "Mo to 7 Mo; N to 4 Mo; O to 1 Mo"}}, "at_the_top": {"bonds_to_the_slab_Å": {"Mo1–Mo(s)": [2.48, 2.59, 2.69, 2.69, 3.0, 3.08, 3.11], "N15–Mo(s)": [2.01, 2.09], "O16–Mo(s)": [1.92]}, "own_bonds_Å": {"C2–C6": 1.54, "C6–C7": 1.54, "C6–C11": 1.54, "C6–N15": 1.48, "Mo1–O16": 1.97}, "bader_charge_e": -1.47, "bader_charges_e": {"Mo1": 0.42, "C2": 0.01, "C6": 0.36, "C7": 0.01, "C11": -0.05, "N15": -1.15, "O16": -1.03}, "work_function_eV": {"clean": 4.27, "with_it": 3.94}, "d_band_centre_of_the_bonded_atoms_when_clean_eV": -0.17, "largest_move_of_a_slab_atom_Å": 0.2, "wavenumbers_cm-1": "26i 69 96 120 132 141 185 198 207 230 279 312 344 354 363 405 459 494 541 603 762 878 891 913 930 985 1008 1127 1177 1195 1299 1311 1354 1400 1410 1422 1430 1452 1466 2739 2777 2883 2921 2958 2984 2990 3008 3019", "structure_Å": "Mo1 0.00 0.00 0.91; C2 4.77 1.12 2.62; H3 5.48 1.62 1.93; H4 4.79 0.03 2.45; H5 5.11 1.32 3.65; C6 3.36 1.68 2.38; C7 2.39 1.04 3.40; H8 2.34 -0.05 3.24; H9 2.74 1.23 4.43; H10 1.38 1.46 3.29; C11 3.39 3.20 2.61; H12 3.50 3.45 3.68; H13 4.28 3.65 2.12; H14 2.44 3.67 2.28; N15 2.89 1.35 1.02; O16 -0.56 1.62 1.89; Mo(s) 0.09 0.05 -1.56; Mo(s) 0.93 -2.47 -0.68; Mo(s) 1.78 2.05 -0.61; Mo(s) -2.46 0.53 -0.71; Mo(s) 2.55 -0.42 0.14; Mo(s) -1.58 -1.88 0.09; Mo(s) -0.77 2.48 0.19"}}, "run_times": ["a search for a fragment's poses with the learned potential PET-MAD (100 atoms): 1,121 s on 16 vCPUs (AMD EPYC).", "a search for a step's saddles with the learned potential PET-MAD (100 atoms): 1,334 s on 16 vCPUs (AMD EPYC).", "rev-vdW-DF2 search for a saddle and its ends in our DFT code, with the learned potential PET-MAD choosing the steps (100 atoms): 1,418 s on 16 vCPUs (AMD EPYC).", "rev-vdW-DF2 relaxation of a slab in our DFT code (84 atoms): 71 s on 16 vCPUs (Intel Xeon).", "rev-vdW-DF2 single point on a slab in our DFT code, with a search for lower electronic states, 3 runs (84 to 100 atoms): 73 to 595 s each on 16 vCPUs (AMD EPYC, Intel Xeon).", "r²SCAN+rVV10 single point on a slab in our DFT code, with a search for lower electronic states, 2 runs (84 to 100 atoms): 220 to 279 s each on 16 vCPUs (AMD EPYC).", "optB88-vdW single point on a slab in our DFT code, with a search for lower electronic states, 2 runs (84 to 100 atoms): 70 to 94 s each on 16 vCPUs (AMD EPYC).", "RPBE single point on a slab in our DFT code, with a search for lower electronic states, 2 runs (84 to 100 atoms): 79 to 80 s each on 16 vCPUs (AMD EPYC).", "searches for saddles and their ends with a learned potential, and not DFT (100 atoms): 40 s on one shared H100.", "rev-vdW-DF2 force constants of an adsorbate by finite differences in our DFT code, 3 runs (100 atoms): 813 to 1,071 s each on 16 vCPUs (AMD EPYC)."]}